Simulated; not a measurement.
{"formula": "AgInSn2", "space_group": "R3m", "property": "plasma frequency and Fermi velocity", "method": {"name": "r²SCAN", "program": "The DFT code and BoltzTraP2 26.3.1", "known_error": "In our tests on 28 metals, its plasma frequencies missed the measured ones by 13% in the median and were mostly too high, most of all in the magnets Fe and FeSn, at 1.7 and 2.6 times the measured."}, "notes": ["BoltzTraP2 interpolated the bands from 550 irreducible k-points. The sums over the Fermi surface are at 300 K, without spin–orbit coupling. The plasma frequency is Drude's, unscreened. All electrons are taken to have one mean free path λ, which isn't calculated. Correlations that make electrons heavier are left out.", "The remaining notes are on the crystal's structure and ground state.", "r²SCAN puts grey tin, the reference for Sn, about 0.1 eV per atom too far below white tin, the metal (against the real difference in Mehl et al., arXiv:2010.07168). So a metal's formation energy can be about 0.1 eV too high for each Sn atom, as our fit to measured intermetallics also finds, with a wide scatter. That changes its energy above the hull only where elemental Sn is a competing phase."], "structure": {"cell": {"a": 4.514, "c": 17.756}, "sites": [["Ag", "3a", 0, 0, 0], ["In", "3a", 0, 0, 0.167], ["Sn", "3a", 0, 0, 0.4044], ["Sn", "3a", 0, 0, 0.5915]], "relaxed_in": "r²SCAN", "starting_structure": "a calculated one from the Alexandria database"}, "values": {"plasma_frequency_eV": 7.27, "rms_fermi_velocity_1e5_m_per_s": 10.7, "resistivity_times_mean_free_path_1e-16_ohm_m2": 10.5, "lowest_plasma_frequency_eV": 6.68, "highest_plasma_frequency_eV": 8.31, "resistivity_times_mean_free_path_along_best_axis_1e-16_ohm_m2": 8.16, "resistivity_times_mean_free_path_along_worst_axis_1e-16_ohm_m2": 12.2}, "ground_state": {"method": "r²SCAN", "program": "dft", "energy_above_hull_meV_per_atom": 149, "magnetic_order": "none"}, "notes_on_the_results": {"notes": ["The plasma frequency is 6.68 eV in the ab plane and 8.31 along c, with a root mean square of 7.27. On their own k-mesh, these sums have 0.46 states per eV and atom at the Fermi level.", "The resistivity times λ is 12.2 × 10⁻¹⁶ Ω m² in the ab plane and 8.16 along c, with a harmonic mean of 10.5."]}, "run_times": {"this_property": ["r²SCAN single point with band energies, 4 runs (4 atoms, 500 k-points): from 19 s (bands at 80 k-points) to 47 s (bands at 320 k-points) on 4 vCPUs (Intel Xeon), summing to 2.1 min.", "r²SCAN single point with band energies (4 atoms, 500 k-points, bands at 550 k-points): 9 s on 16 vCPUs (Intel Xeon).", "BoltzTraP2, band interpolation and Boltzmann transport, 3 runs (4 atoms, 5 bands): from 7 s (264 irreducible k-points) to 8 s (550 irreducible k-points) on 4 vCPUs (AMD EPYC), summing to 23 s.", "Together these used 12 vCPU-minutes."]}}